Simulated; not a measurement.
{"formula": "C16H39NaO6Si3", "space_group": "R3", "property": "effective masses", "method": {"name": "r²SCAN+rVV10 without spin–orbit coupling or phonons, as the bare bands' conductivity masses, averaged over each edge's carriers at 300 K", "program": "The DFT code and BoltzTraP2 26.3.1"}, "notes": ["A carrier's mass is the harmonic mean over directions.", "The distance to the next band is the least at one k-point, among the states within 0.1 eV of the edge.", "A density-of-states mass gives the effective density of states at 300 K, and can lie under the conductivity mass where a band isn't parabolic.", "Values are capped at 50 mₑ. A heavier mass is only rough, and the interpolation's noise can make it far too light.", "Coordinates of k are in the reciprocal axes of the conventional cell.", "The remaining notes are on the crystal's structure and ground state.", "In a crystal of molecules, the gap in r²SCAN+rVV10 was typically 35 to 45% narrower than by G₀W₀ in our tests."], "caution": "Some of these results are doubtful; see the notes after them.", "values": {"electron_mass_mₑ": 1.3, "electron_masses_by_direction_mₑ": {"in the ab plane": 1.3, "along c": 1.2}, "electron_density_of_states_mass_mₑ": 1.3, "effective_density_of_conduction_states_at_300_K_per_cm3": 3.6e+19, "conduction_bottom_at": "Γ", "distance_to_the_next_conduction_band_eV": 0.69, "hole_mass_mₑ": "over 50", "hole_masses_by_direction_mₑ": {"in the ab plane": "over 50", "along c": "over 50"}, "hole_density_of_states_mass_mₑ": 20, "effective_density_of_valence_states_at_300_K_per_cm3": 2.3e+21, "valence_top_at": "zone-boundary point k = (0, 1, 0.5)", "distance_to_the_next_valence_band_eV": 1.59}, "structure": {"cell": {"a": 14.822, "c": 8.862}, "sites": [["Na", "3a", 0, 0, -0.003], ["H", "9b", 0.0001, 0.7584, 0.9989], ["H", "9b", -0.0424, 0.7323, 0.6072], ["H", "9b", 0.0412, 0.2308, 0.327], ["H", "9b", 0.0182, 0.4942, 0.7858], ["H", "9b", 0.0343, 0.2389, -0.0016], ["H", "9b", 0.0255, 0.5655, 0.5331], ["H", "9b", 0.0436, 0.4328, 0.3895], ["H", "9b", 0.0856, 0.7916, 0.5351], ["H", "9b", 0.1031, 0.009, 0.3481], ["H", "9b", 0.1145, 0.4299, 0.2331], ["H", "9b", 0.1602, 0.4295, 0.4174], ["H", "9b", 0.1533, 0.6748, 0.1112], ["H", "9b", 0.1929, 0.4551, 0.8889], ["Si", "9b", 0.0582, 0.9222, 0.677], ["C", "3a", 0, 0, 0.635], ["C", "9b", 0.0056, 0.2107, 0.68], ["C", "9b", 0.0194, 0.8034, 0.5552], ["C", "9b", 0.0632, 0.8246, 0.9393], ["C", "9b", 0.0907, 0.5265, 0.7206], ["C", "9b", 0.1516, -0.004, 0.2684], ["O", "9b", 0.0208, 0.8758, 0.8558], ["O", "9b", 0.0697, 0.1556, 0.152]], "relaxed_in": "r²SCAN+rVV10", "starting_structure": "a measured one from the Crystallography Open Database"}, "ground_state": {"method": "r²SCAN+rVV10", "program": "dft", "energy_above_hull_meV_per_atom": 253, "magnetic_order": "none"}, "notes_on_the_results": {"notes": ["Holes, whose edge lies at the zone-boundary point k = (0, 1, 0.5): 84 mₑ in the ab plane and 120 along c, with a harmonic mean of 94. Their density-of-states mass, with all bands and valleys, is 20.3 mₑ. At the edge's own wavevector, the next band lies 1.74 eV lower. Among the states within 0.1 eV of the edge, that vertical distance falls to about 1.59 eV.", "The remaining notes are on the crystal's structure and ground state.", "Its volume ends 9% smaller than in the measured structure from which it began. The calculation leaves out thermal and zero-point expansion."], "on_the_method": {"known_error": "We have no test on crystals of molecules or on bands as narrow as its holes', whose masses depend strongly on the functional, and whose real carriers often hop as small polarons."}}, "run_times": {"this_property": ["r²SCAN+rVV10 single point with band energies, 5 runs (65 atoms, 3×3×3 k-mesh): from 22 s (bands at 46 k-points) to 79 s (bands at 181 k-points) on 16 vCPUs, summing to 4.2 min.", "BoltzTraP2, band interpolation and Boltzmann transport (65 atoms, 2 bands, 210 irreducible k-points): 2 s on 4 vCPUs (Intel Xeon).", "Together these used 68 vCPU-minutes."]}}